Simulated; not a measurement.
{"formula": "V3CrC", "space_group": "C2/m", "property": "Bader charges", "method": {"name": "r²SCAN, with Bader's analysis of the density", "program": "our DFT code", "known_error": "In our tests on over 100 crystals, our DFT code's and VASP's mean charges of an element differed by 0.01 e in the median, and by about 0.3 e at most, in perchlorates, where our DFT code's match a calculation with all the electrons."}, "notes": ["Sites are numbered by element in the order of the structure's list, and are given only where an element's atoms differ by 0.05 e or more.", "A Bader charge is not an oxidation state: in a salt it's usually smaller, and in an alloy it also counts how the atoms share the space.", "Our own script averages the atoms' charges, and gives any maximum of the density on a bond between two like atoms of a non-metal or metalloid to those atoms.", "Electrons between the atoms, as in an electride, count as an atom's unless the density has a maximum there.", "The remaining notes are on the crystal's structure and ground state.", "r²SCAN puts the magnetic metals Cr, Fe and Co too low in energy beside many of their compounds, so one that has been made can seem unstable, most of all where that element is among its competing phases."], "caution": "The crystal's structure or ground state is in some doubt; see the notes after the results.", "structure": {"cell": {"a": 9.123, "b": 4.12, "c": 6.675, "beta": 112.48}, "sites": [["V", "4i", 0.1077, 0, 0.2172], ["V", "4i", 0.1383, 0, 0.6445], ["V", "4i", 0.3648, 0, 0.0698], ["Cr", "4i", 0.3806, 0, 0.5578], ["C", "4i", 0.1278, 0, 0.9346]], "relaxed_in": "r²SCAN", "starting_structure": "a calculated one from the Alexandria database"}, "values": {"mean_charges_e": {"V": 0.82, "Cr": -0.57, "C": -1.88}, "charges_of_unlike_sites_e": {"V1": 0.87, "V2": 0.53, "V3": 1.05}, "mean_basin_volumes_Å3": {"V": 10.8, "Cr": 14.8, "C": 10.7}}, "ground_state": {"method": "r²SCAN", "program": "our DFT code", "energy_above_hull_meV_per_atom": 82, "magnetic_order": "antiferromagnetic"}, "notes_on_the_results": {"notes": ["The remaining notes are on the crystal's structure and ground state.", "Only some starts reach its moments, and DFT often gives such a metal moments that the real one lacks, so this one's may not be real."]}, "run_times": {"this_property": ["Our DFT code, r²SCAN single point with Bader charges (20 atoms, 400 k-points, spin-polarised): 91 s on 16 vCPUs (AMD EPYC)."]}}